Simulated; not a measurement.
{"formula": "Eu3Ni4Ga4", "space_group": "I-43m", "property": "Mössbauer parameters", "of": {"nucleus": "151Eu"}, "method": {"name": "r²SCAN", "program": "dft", "known_error": "In our tests its isomer shifts missed 26 measured ones by 1.3 mm/s on average, of a range of 14."}, "notes": ["The parameters are for atoms at rest. Velocities are for the γ ray of 21.54 keV. The coupling is eQVzz, for the ground level's tabulated quadrupole moment Q of +903 mb (Stone, IAEA, INDC(NDS)-0833, 2021).", "The isomer shift is against EuF₃, from the density at the nucleus by a straight line that is fitted to the measured shifts of 26 sites. It spreads the shifts of Eu(II) about half as widely again as they are measured. For Eu(III) it has held only in oxides and a fluoride. Beside Cl and Br, r²SCAN left that ion partly divalent, and its shift 4 mm/s too low. We haven't compared this nucleus's calculated couplings with measured ones.", "Spin–orbit coupling is left out, which can move the gradients at and beside Eu. In our tests it moved some heavy elements' by next to nothing, and Bi's in Bi₂Se₃ by over half.", "The gradients are those of the magnetic state, whose order, uneven filling of the orbitals or slight distortion can give a site a gradient or an asymmetry that the structure's symmetry forbids.", "In a metal, Eu that is really trivalent or of intermediate valence can come out too nearly divalent, with a shift that is several mm/s too low.", "A range runs over a site's atoms, which the magnetic state makes differ.", "The remaining notes are on the crystal's structure and ground state.", "r²SCAN puts Eu's filled 4f levels too high, which narrows the gap of a compound of divalent Eu or closes it, and its volume can be 5% too small.", "A non-collinear magnetic order, of which none was calculated, may be lower.", "r²SCAN can choose the wrong magnetic order in a metal."], "caution": "The crystal's structure or ground state is in some doubt; see the notes after the results.", "values": {"sites": {"Eu": {"isomer_shift_mm_per_s": -6.8, "quadrupole_coupling_mm_per_s": -32.36, "Vzz_1e21_V_per_m2": -25.7, "asymmetry": {"from": 0.0, "to": 0.05}, "Vzz_axis": "along ⟨100⟩"}}}, "structure": {"cell": {"a": 7.412}, "sites": [["Eu", "6b", 0, 0.5, 0.5], ["Ni", "8c", 0.121, 0.121, 0.121], ["Ga", "8c", 0.3038, 0.3038, 0.3038]], "relaxed_in": "r²SCAN", "starting_structure": "a measured one from the Crystallography Open Database"}, "ground_state": {"method": "r²SCAN", "program": "dft", "energy_above_hull_meV_per_atom": 0, "magnetic_order": "antiferromagnetic", "kind_of_order_is_decided_in_this_method": false}, "notes_on_the_results": {"notes": ["No hyperfine field is given, since in our tests at Eu and Gd its contact part was 3 to 8 times the whole measured field.", "The remaining notes are on the crystal's structure and ground state.", "The magnetic order is undecided, since the lowest states are too close to rank with confidence."]}, "run_times": {"this_property": ["r²SCAN single point with electric field gradients, 2 runs (22 atoms, spin-polarised): 74 s (256 k-points) and 2.7 min (500 k-points) on 16 vCPUs (AMD EPYC)."]}}